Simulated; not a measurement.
{"formula": "C16H20Cl2NiO10", "space_group": "P-1", "property": "orbital make-up of the electronic states", "method": {"name": "r²SCAN+rVV10, with Löwdin's projections of the states", "program": "our DFT code", "known_error": "In our tests on 61 crystals, our DFT code and VASP agreed within 0.05 eV on a centre and 1 point on a share nine times in ten, but another choice of orbitals often changes a share by 10 to 60% of itself, and typically moves a centre by 0.1 eV, or by 0.3 for an early metal's d and 0.7 for a metal's p."}, "notes": ["Our DFT code projects the states on free atoms' orbitals, made orthogonal by Löwdin's method, and our own script averages over energy, so counts and shares are approximate.", "A shell's centre is the mean energy of the middle 80% of its filled states, over all its element's atoms, and its marks are the means around their 10% and 90% points. Its count includes its share of the bonds, so a formally empty shell has one too.", "What a shell has below the lowest energy that is counted, as in the 2s bands of N, O and F, is left out, so its count can be short.", "Energies are from the valence-band top, and states are counted down to −12 eV. A shell may have gaps between its marks, so its centre is a mean and needn't be a level. Weight in a distant band can pull a mark far out, and the centre too.", "The shares of the highest filled and the lowest empty state are means over any states that are degenerate with them. Those within 0.3 eV can differ, since a flatter band nearby can outweigh that state.", "The rest of the states lies in shells that aren't named, such as most elements' outer s, or in no orbital, as between the atoms. Most metals' empty p shells aren't projected on, so their neighbours' counts and shares take in part of that weight.", "The remaining notes are on the crystal's structure and ground state.", "Without a U, the gap in r²SCAN+rVV10 of a compound with moments on an open d shell can be several times too narrow.", "r²SCAN+rVV10 can choose the wrong magnetic order, or give one to a crystal that really has none."], "caution": "The crystal's structure or ground state is in some doubt; see the notes after the results.", "structure": {"cell": {"a": 4.825, "b": 5.531, "c": 18.029, "alpha": 95.65, "beta": 91.36, "gamma": 94.93}, "sites": [["Ni", "1a", 0, 0, 0], ["H", "2i", 0.1308, 0.5325, 0.4171], ["H", "2i", 0.1682, 0.1963, 0.6671], ["H", "2i", 0.1568, 0.8205, 0.2287], ["H", "2i", 0.1901, 0.7446, 0.0995], ["H", "2i", 0.1731, 0.5808, 0.7489], ["H", "2i", 0.2428, 0.3876, 0.0471], ["H", "2i", 0.4065, 0.9803, 0.1029], ["H", "2i", 0.4122, 0.4552, 0.8084], ["H", "2i", 0.4437, 0.2719, 0.9861], ["H", "2i", 0.4519, 0.5536, 0.3139], ["C", "2i", 0.032, 0.033, 0.672], ["C", "2i", 0.0386, 0.8324, 0.6194], ["C", "2i", 0.1355, 0.3776, 0.3755], ["C", "2i", 0.123, 0.6721, 0.8654], ["C", "2i", 0.1502, 0.9764, 0.27], ["C", "2i", 0.319, 0.3877, 0.3173], ["C", "2i", 0.3054, 0.618, 0.7996], ["C", "2i", 0.3274, 0.1869, 0.2645], ["O", "2i", 0.0955, 0.4672, 0.1315], ["O", "2i", 0.2047, 0.8513, 0.9116], ["O", "2i", 0.2832, 0.8655, 0.0699], ["O", "2i", 0.2531, 0.3109, 0.9956], ["O", "2i", 0.4996, 0.1781, 0.2058], ["Cl", "2i", 0.2674, 0.8487, 0.5469]], "relaxed_in": "r²SCAN+rVV10", "starting_structure": "a measured one from the Crystallography Open Database"}, "values": {"filled_shells": {"Ni 3d": {"electrons_per_atom": 8.2, "centre_eV": -1.23, "lower_mark_eV": -4.4, "upper_mark_eV": -0.3}, "H 1s": {"electrons_per_atom": 0.6, "centre_eV": -6.6, "lower_mark_eV": -9.7, "upper_mark_eV": -3.3}, "C 2p": {"electrons_per_atom": 2.6, "centre_eV": -5.28, "lower_mark_eV": -9.5, "upper_mark_eV": -1.2}, "O 2p": {"electrons_per_atom": 4.8, "centre_eV": -4.65, "lower_mark_eV": -8.7, "upper_mark_eV": -1.5}, "Cl 3p": {"electrons_per_atom": 5.1, "centre_eV": -3.17, "lower_mark_eV": -6.5, "upper_mark_eV": -1.5}}, "shares_within_0.3_eV_of_the_valence_band_top_percent": {"C 2p": 42, "O 2p": 23, "Ni 3d": 21, "Cl 3p": 11, "H 1s": 2, "the rest": 1}, "shares_within_0.3_eV_of_the_conduction_band_bottom_percent": {"Ni 3d": 68, "C 2p": 17, "O 2p": 9, "H 1s": 1, "the rest": 5}, "shares_of_the_highest_filled_state_percent": {"C 2p": 62, "Cl 3p": 20, "O 2p": 16, "H 1s": 1, "the rest": 1}, "shares_of_the_lowest_empty_state_percent": {"Ni 3d": 84, "O 2p": 9, "H 1s": 2, "the rest": 5}, "other_spins_edge_below_the_valence_band_top_eV": 0.0, "other_spins_edge_above_the_conduction_band_bottom_eV": 0.15, "top_and_bottom_have_opposite_spins": false}, "ground_state": {"method": "r²SCAN+rVV10", "program": "our DFT code", "energy_above_hull_meV_per_atom": 202, "magnetic_order": "ferromagnetic", "kind_of_order_is_decided_in_this_method": false}, "notes_on_the_results": {"notes": ["The remaining notes are on the crystal's structure and ground state.", "Its volume ends 7% smaller than in the measured structure from which it began. The calculation leaves out thermal and zero-point expansion.", "The magnetic order is undecided, since the lowest states are too close to rank with confidence."]}, "run_times": {"this_property": ["Our DFT code, r²SCAN+rVV10 single point with density of states (49 atoms, 75 k-points, 480-point k-mesh for the density of states, spin-polarised): 5.8 min on 16 vCPUs (AMD EPYC)."]}}